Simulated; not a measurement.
{"material": "NbS on Ge(111)", "family": "metallic compounds on silicon and germanium", "design": {"semiconductor": "Ge", "face": "(111)", "contact": "NbS"}, "name": "NbS on Ge(111)", "semiconductor": "Ge", "semiconductor_face": "(111)", "contact": "NbS", "contact_structure": "relaxed from COD 1539266", "contact_space_group": "P6_3/mmc", "spin": "none, so any magnetic order is left out", "terminating_element": null, "segregated_element": null, "method": "Periodic cells of alternating semiconductor and contact, each with two interfaces and its own orientation of the contact, which takes the strain. The learned potential PET-MAD chose each cell's endings and arrangement. Our DFT code then relaxed all but the semiconductor's middle in r²SCAN (PAW, 480 eV). A barrier joins r²SCAN's Fermi level to the bulk's HSE06 band edges through the electrostatic potential in that middle, with spin–orbit coupling in the valence edge. It and the interface energy are means of the cell's two interfaces. The interface energy is against the bulk semiconductor and the strained contact, whose strain energy is the learned potential's, at the chemical potentials given, which are in the middle of any range that is left free, and against the pure element for any added atoms. That with no reservoir has each cell at the potentials that favour it least, of those that the two crystals allow. A relaxation has settled once its forces are under 0.12 eV/Å and the next step promises under 0.03 eV, or once they are under 0.35 eV/Å and two steps have gained under 0.03 eV.", "check_against_measurements": {"summary": "This method failed its comparison with measurements on such contacts. Against published barriers of 12 compound contacts on Si and Ge, half of them sputtered nitrides and most with one reading, it was 0.30 eV off (root mean square). The difference between two contacts was 0.36 eV off, which is worse than the 0.26 eV of predicting none, and had the right sign in only 7 of 18 pairs that differ by 0.2 eV or more. Three of the nitrides, including the worst miss, had an amorphous layer at the interface, which the calculation lacks, but it fails without them too. SiGe and interface energies are unchecked. So these values are this method's, and aren't known to be a real contact's.", "properties": {}}, "known_limit": "In the comparison with measurements, six of the seven contacts on Ge whose electron barriers were calculated under 0.35 eV measure 0.49 to 0.60 eV. So a low calculated electron barrier on Ge, or a high one for holes, is probably not a real contact's.", "notes": ["every interface is clean and at 0 K; the search lets the outer 3 to 4 Å of each crystal mix, which for a reactive metal can take up most or all of the contact, as that may be only 11 Å thick", "the search is short and can miss the lowest arrangement, and the barriers have no image lowering or band bending", "the k-mesh is shifted to leave out the zone's centre, so states at a band's very edge aren't sampled; a negative barrier means that the Fermi level lies in the band, and its size is rough", "VASP supplied the band edges' small steps from the k-mesh to the true extrema, and the spin–orbit shift"], "caution": "Some of these results are doubtful; see the notes after them.", "electron_barrier_eV": 0.25, "hole_barrier_eV": 0.4, "hse06_band_gap_eV": 0.65, "interface_energy_J_per_m2": -0.46, "interface_energy_with_no_reservoir_J_per_m2": 0.37, "values_are": "means over the cells", "cells_without_a_result": 0, "barrier_standard_error_eV": 0.14, "barrier_standard_error_is": "from the 0.14 eV by which such a contact's cells usually scatter", "chemical_potentials_against_the_elements_eV": {"Ge": 0.0, "Nb": -1.07, "S": -1.07}, "cells": [{"contact_face": "(0001)", "contact_strains_percent": [5.4, 5.4], "area_angstrom2": 41.8, "formula": "Ge36Nb20S24", "electron_barrier_eV": 0.25, "hole_barrier_eV": 0.4, "interface_energy_J_per_m2": -0.46, "k_mesh": [4, 4, 1], "largest_force_eV_per_angstrom": 0.066, "relaxation_settled": true, "thickest_mixed_layer_angstrom": 0.0, "contact_atoms": 44, "contact_atoms_over_3.6_angstrom_from_the_semiconductors": 36, "structure_from_the_learned_potential": {"lattice_angstrom": [[0.0, 6.951, 0.0], [-6.02, -3.476, 0.0], [0.05, 1.192, 37.639]], "species": ["S", "S", "S", "S", "Nb", "Nb", "Nb", "Nb", "S", "S", "S", "S", "Ge", "Ge", "Ge", "Ge", "Ge", "Ge", "Ge", "Ge", "Ge", "Ge", "Ge", "Ge", "Ge", "Ge", "Ge", "Ge", "Ge", "Ge", "Ge", "Ge", "Ge", "Ge", "Ge", "Ge", "Ge", "Ge", "Ge", "Ge", "Ge", "Ge", "Ge", "Ge", "Ge", "Ge", "Ge", "Ge", "S", "S", "S", "S", "Nb", "Nb", "Nb", "Nb", "S", "S", "S", "S", "Nb", "Nb", "Nb", "Nb", "S", "S", "S", "S", "Nb", "Nb", "Nb", "Nb", "S", "S", "S", "S", "Nb", "Nb", "Nb", "Nb"], "cartesian_positions_angstrom": [[-2.075, 1.223, -14.331], [-5.08, -0.51, -14.228], [-5.106, 2.956, -13.915], [-2.053, 4.694, -13.878], [-0.3, 1.412, -12.542], [-3.127, -0.216, -12.537], [-2.951, 2.645, -12.45], [-5.87, 0.961, -12.38], [-4.092, -2.248, -11.331], [-0.967, 6.441, -11.11], [-1.144, 3.017, -10.848], [-4.067, 1.144, -10.763], [-0.09, 6.888, -8.771], [-1.931, 3.426, -8.573], [-4.02, 0.075, -8.569], [-4.05, 4.608, -7.96], [-1.978, 1.125, -7.755], [-0.006, 4.663, -7.742], [-2.007, 1.158, -5.325], [-4.013, -2.317, -5.325], [0.0, 4.634, -5.325], [0.0, 2.317, -4.506], [-2.007, 5.793, -4.506], [-4.013, 2.317, -4.506], [0.0, 2.317, -2.048], [-2.007, -1.158, -2.048], [-4.013, 2.317, -2.048], [-4.013, 0.0, -1.229], [0.0, 6.951, -1.229], [-2.007, 3.476, -1.229], [-4.013, 0.0, 1.229], [0.0, 0.0, 1.229], [-2.007, 3.476, 1.229], [-2.007, 1.158, 2.048], [-4.013, 4.634, 2.048], [0.0, 4.634, 2.048], [-2.007, 1.158, 4.506], [-4.013, -2.317, 4.506], [0.0, 4.634, 4.506], [0.0, 2.317, 5.325], [-2.007, 5.793, 5.325], [-4.013, 2.317, 5.325], [-6.003, -1.135, 7.741], [-4.032, 2.286, 7.752], [-2.048, -1.133, 7.953], [-5.962, -3.423, 8.58], [-2.018, 3.395, 8.572], [-4.114, 0.051, 8.752], [-5.092, -2.876, 10.8], [-2.002, 2.492, 10.851], [-4.966, 0.572, 11.094], [-2.01, -1.077, 11.346], [-0.136, 2.112, 12.388], [-3.21, 3.848, 12.475], [-5.782, 2.526, 12.529], [-2.994, 0.962, 12.54], [-1.023, 4.094, 13.998], [-4.022, -1.061, 13.862], [-0.976, 0.643, 14.181], [-4.052, 2.392, 14.357], [-3.016, 0.308, 15.686], [0.236, 2.528, 15.584], [-2.985, 4.477, 15.656], [-0.309, 5.735, 15.729], [-2.012, 2.425, 16.971], [-5.004, 0.664, 17.219], [-2.016, -1.108, 17.525], [-5.067, -2.822, 17.259], [-3.066, 1.017, 18.79], [-0.277, 2.58, 18.744], [-2.955, 3.787, 18.861], [0.234, 5.67, 18.922], [-0.984, 0.654, 20.237], [-4.045, -1.086, 20.123], [-1.02, 4.134, 20.544], [-4.01, 2.381, 20.659], [-2.91, 0.319, 21.9], [0.215, 2.168, 21.896], [-3.192, 4.473, 22.032], [-0.204, 6.16, 22.066]]}, "structure_relaxed_in_r2scan": {"lattice_angstrom": [[0.0, 6.951, 0.0], [-6.02, -3.476, 0.0], [0.144, 1.286, 37.523]], "species": ["S", "S", "S", "S", "Nb", "Nb", "Nb", "Nb", "S", "S", "S", "S", "Ge", "Ge", "Ge", "Ge", "Ge", "Ge", "Ge", "Ge", "Ge", "Ge", "Ge", "Ge", "Ge", "Ge", "Ge", "Ge", "Ge", "Ge", "Ge", "Ge", "Ge", "Ge", "Ge", "Ge", "Ge", "Ge", "Ge", "Ge", "Ge", "Ge", "Ge", "Ge", "Ge", "Ge", "Ge", "Ge", "S", "S", "S", "S", "Nb", "Nb", "Nb", "Nb", "S", "S", "S", "S", "Nb", "Nb", "Nb", "Nb", "S", "S", "S", "S", "Nb", "Nb", "Nb", "Nb", "S", "S", "S", "S", "Nb", "Nb", "Nb", "Nb"], "cartesian_positions_angstrom": [[-2.186, 1.166, -14.265], [-5.173, -0.574, -14.032], [-5.237, 2.87, -14.056], [-2.171, 4.596, -13.82], [-0.458, 1.304, -12.48], [-3.193, -0.291, -12.445], [-3.115, 2.566, -12.416], [-5.978, 0.984, -12.328], [-4.23, -2.313, -11.295], [-1.054, 6.383, -11.032], [-1.285, 3.003, -10.851], [-4.192, 1.091, -10.694], [-0.118, 6.851, -8.754], [-1.973, 3.394, -8.588], [-4.064, 0.065, -8.526], [-4.078, 4.576, -7.984], [-1.992, 1.096, -7.754], [-0.052, 4.633, -7.737], [-2.007, 1.158, -5.325], [-4.013, -2.317, -5.325], [0.0, 4.634, -5.325], [0.0, 2.317, -4.506], [-2.007, 5.793, -4.506], [-4.013, 2.317, -4.506], [0.0, 2.317, -2.048], [-2.007, -1.158, -2.048], [-4.013, 2.317, -2.048], [-4.013, 0.0, -1.229], [0.0, 6.951, -1.229], [-2.007, 3.476, -1.229], [-4.013, 0.0, 1.229], [0.0, 0.0, 1.229], [-2.007, 3.476, 1.229], [-2.007, 1.158, 2.048], [-4.013, 4.634, 2.048], [0.0, 4.634, 2.048], [-2.007, 1.158, 4.506], [-4.013, -2.317, 4.506], [0.0, 4.634, 4.506], [0.0, 2.317, 5.325], [-2.007, 5.793, 5.325], [-4.013, 2.317, 5.325], [-5.993, -1.135, 7.737], [-4.041, 2.245, 7.755], [-2.072, -1.147, 7.978], [-5.96, -3.439, 8.52], [-2.015, 3.365, 8.538], [-4.118, 0.025, 8.804], [-5.142, -2.831, 10.696], [-1.998, 2.588, 10.8], [-4.958, 0.619, 11.112], [-2.058, -1.022, 11.269], [-0.145, 2.106, 12.33], [-3.292, 3.914, 12.359], [-5.865, 2.664, 12.504], [-2.922, 1.012, 12.515], [-1.029, 4.147, 13.83], [-4.054, -1.004, 13.853], [-1.028, 0.702, 14.224], [-4.042, 2.46, 14.246], [-3.248, 0.367, 15.713], [0.133, 2.732, 15.525], [-2.868, 4.478, 15.498], [-0.233, 5.56, 15.691], [-2.075, 2.376, 16.976], [-5.084, 0.65, 17.414], [-2.08, -1.112, 17.403], [-5.083, -2.841, 16.978], [-2.852, 0.973, 18.871], [-0.225, 2.096, 18.673], [-3.238, 3.829, 18.675], [0.088, 6.189, 18.848], [-0.993, 0.727, 20.539], [-4.022, -1.026, 20.096], [-1.065, 4.166, 20.219], [-4.073, 2.441, 20.543], [-3.074, 0.339, 21.961], [0.215, 2.612, 21.83], [-3.02, 4.497, 21.892], [-0.28, 5.747, 21.976]]}}], "notes_on_the_results": {"notes": ["at electron barriers under 0.28 eV the Fermi level is inside r²SCAN's own conduction band, whose electrons may hold the barrier up", "a negative interface energy may mean that the two crystals gain by reacting, or may come from where a free chemical potential was put in its range. The barrier is that of the arrangements found, and another search could give a different one", "the search could add or remove atoms at the chemical potentials given, as if from a reservoir, and the interface energy includes what that gained; had the two crystals been their only source, with pure elements left over, the same cells would give 0.37 J/m², or less if those elements reacted in turn"]}, "run_times": ["structure search with the learned potential PET-MAD (80 atoms): 395 s on 16 vCPUs (AMD EPYC).", "r²SCAN relaxation in our DFT code (80 atoms): 80 s on 16 vCPUs (AMD EPYC).", "r²SCAN single point in our DFT code (80 atoms): 129 s on 16 vCPUs (AMD EPYC)."]}